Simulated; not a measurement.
{"formula": "RbCrP2Se3S4", "space_group": "C2", "property": "magnetic ground state among collinear orders", "method": {"name": "r²SCAN+rVV10", "program": "dft", "known_error": "On insulators without a U in our tests, it told rightly whether a magnet has a net moment or is an antiferromagnet in 124 of 135, missed measured ordered moments by 0.4 μB on average, and gave an order to 9 of 22 that really have none. Its competing phases and elements may have used any of our builds. Put on one zero, their energies agreed within 0.13 meV per atom in nine of ten, but about one magnetic run in fifty ended in another state."}, "notes": ["The moments are spins alone, and a site's is that within a sphere whose radius is about 0.4 of its atom's shortest bond.", "Without a U, the gap in r²SCAN+rVV10 of a compound with moments on an open d shell can be several times too narrow."], "caution": "Some of these results are doubtful; see the notes after them.", "structure": {"cell": {"a": 8.795, "b": 9.869, "c": 6.515, "beta": 94.83}, "sites": [["Rb", "2a", 0, 0, 0], ["Cr", "2b", 0, 0.6223, 0.5], ["P", "4c", 0.2046, 0.2664, 0.579], ["Se", "2b", 0, 0.1258, 0.5], ["Se", "4c", 0.1369, 0.4472, 0.7382], ["S", "4c", 0.165, 0.6456, 0.2244], ["S", "4c", 0.1735, 0.7884, 0.6683]], "relaxed_in": "r²SCAN+rVV10", "starting_structure": "a calculated one from the Open Quantum Materials Database"}, "values": {"magnetic_order": "antiferromagnetic", "kind_of_order_is_decided_in_this_method": true, "net_moment_μB_per_formula_unit": 0.0, "site_moments_μB": {"Cr": [2.74, -2.74]}, "list_of_orders": [{"order": "the ground state's order (spins opposed in none of the Cr–Cr pairs at 6.52 Å and all at 6.61 Å)", "energy_meV_per_magnetic_atom": -7.2}, {"order": "spins opposed in all of the Cr–Cr pairs at 6.52 Å and all at 6.61 Å", "energy_meV_per_magnetic_atom": -6.7}, {"order": "spins opposed in none of the Cr–Cr pairs at 6.52 Å and half at 6.61 Å", "energy_meV_per_magnetic_atom": -5.2}, {"order": "spins opposed in all of the Cr–Cr pairs at 6.52 Å and half at 6.61 Å", "energy_meV_per_magnetic_atom": -4.4}, {"order": "parallel spins", "energy_meV_per_magnetic_atom": 0}]}, "ground_state": {"method": "r²SCAN+rVV10", "program": "dft", "energy_above_hull_meV_per_atom": 3}, "notes_on_the_results": {"notes": ["By their coarse meshes of k-points, the list's energies can be several meV off.", "Spins are parallel out to 6.52 Å, and opposed in all of the Cr–Cr pairs at 6.61 Å and in none at 8.80 Å. The spins form alternating (010) layers, 4.9 Å apart. With its spins parallel, the net moment is 3.00 μB per formula unit, which counts the spin outside the spheres too.", "This is the lowest state found from seven collinear starts. The list's distances and energies, per Cr, are from rougher runs with fewer k-points, on the structure relaxed from parallel spins. With the full k-points, and relaxed only where that promised a gain, this state lies 7.3 meV per Cr below parallel spins. Relaxing this order promised next to no gain, so its structure is the one to which the parallel start relaxed. The list leaves out further states, from +0.6 up."]}}